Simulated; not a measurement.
{"material": "amorphous Ta₂O₅", "defect": "Gd in place of Ta", "method": "These results are calculated by density functional theory, in the hybrid HSE06 unless a key names another functional. The film is modelled by 6 periodic cells, with no surface, which were chosen from 8 for a low energy and a wide gap. First the learned potential PET-MAD-S 1.6 quenched them from the melt at about 70 K/ps, with springs to keep hot anions from pairing. r²SCAN then aged each by keeping whichever of over 100 local disturbances lowered it, and r²SCAN+rVV10 relaxed it to zero stress. Plain r²SCAN then relaxed its atoms once more. Each site is a random Ta atom of a cell. The film only relaxes about the defect, and isn't melted or annealed with it, so an impurity that was there during growth may be bonded otherwise. Our plane-wave PAW DFT code relaxed each charge at fixed volume and spin, first in r²SCAN (500 eV) from distorted starts and from the neighbouring charges' structures, and then in HSE06 (450 eV) from the best of those, at Γ. Spin–orbit coupling and zero-point motion are left out. Charged cells have Kumagai and Oba's correction, and vertical levels that of Gake et al., both in our own code, with the film's dielectric constants from perturbation theory in r²SCAN, at Γ in one to three of its cells.", "known_error": "In our tests, mostly on vacancies, H and main-group guests in oxides and nitrides, a site's thermodynamic level in HSE06 moved by 0.05 eV in VASP at the same structures (root mean square), by 0.2 in a cell four times as large, and by 0.2 with 60% more starts, which moved a mean of six sites by 0.1. Most hardly moved, and a few by 1 eV or more. Those starts moved HSE06's vertical levels by 0.4 eV, and formation energies in both HSE06 and r²SCAN by 0.2, apart from two sites in Si₃N₄. Where we compared them, HSE06's gaps of such cells lay from about 1.5 eV under measured ones (SiO₂ and AlN) to about 1 over (Nb₂O₅), so whether a level near an edge is in a real film's gap isn't settled.", "check_against_measurements": "In HSE06, eleven vertical levels in amorphous oxides were 0.9 eV from measured absorption, photoemission and detrapping energies (root mean square), which misses our bar of 0.6, though an absorption also has the attraction that these leave out. The error in a change was 1.2 eV, against 2.1 for predicting none. HSE06's thermodynamic levels in two silicate glasses failed against redox potentials in melts: under 80% of pairs were in order, and changes were worse than predicting none. A melt compensates each charge and these cells don't, and the errors follow the defect's charge, by about 1 eV for each unit.", "warnings": ["Where a relaxed state has an unpaired hole on the film's anions, its spin was only tried parallel to the 4f shell's."], "definitions": "A level is the Fermi level at which two relaxed charges are equal in energy, whatever barrier lies between them. A vertical level keeps the atoms of its first charge, and has no attraction between electron and hole. Each method's edges are its own highest filled and lowest empty levels of the same cell with nothing added. They can be tail states, and they and the film's own traps can lie on the miscoordinated atoms that a fast quench leaves. U is the level at which a charge gains an electron less that at which it loses one. It is given only at sites where every carrier is on or beside the defect, and the spin on the Gd changes in both steps with no bond between anions made or broken, so its mean needn't be the difference of the mean levels. A carrier counts as spread if under about half of it lies in a sphere of 15 atoms' volume. So small a cell can't hold a shallow, hydrogen-like state. A state with no unpaired electron is spin-restricted. Each method has its own state of each charge, which is the lowest that it found, except that one with a spread carrier has to be 0.7 eV lower to count, and one with a carrier trapped elsewhere 0.5 eV. Charges that weren't tried can be lower, as the film itself can trap further carriers. A bond is any contact within 0.45 Å of the covalent radii's sum that no third atom bridges at over 80°. Formation energies have the Fermi level at the method's own valence edge, and exchange atoms with hcp Gd and bcc Ta. They leave out what the glass itself gained, where undoing the defect shows a gain. If the Gd held all the change, its formal valence would be the charge plus 5.", "charges_tried": ["0", "−1", "−2"], "sites": 6, "levels": [{"charges": "0/−1", "above_valence_edge_in_hse06_ev": {"mean": 2.28, "standard_deviation": 0.51, "sites": 6}, "below_conduction_edge_in_hse06_ev": {"mean": 2.61, "standard_deviation": 0.44, "sites": 6}, "above_valence_edge_by_site_in_hse06_ev": [2.07, 1.97, 2.02, 3.1, 2.71, 1.8], "above_valence_edge_in_r2scan_ev": {"mean": 1.36, "standard_deviation": 0.52, "sites": 6}, "notes_on_hse06": ["At all 6 sites the spin changes on the atoms beside the Gd, and hardly on the Gd itself."]}, {"charges": "−1/−2", "above_valence_edge_in_hse06_ev": {"mean": 1.54, "standard_deviation": 0.35, "sites": 6}, "below_conduction_edge_in_hse06_ev": {"mean": 3.34, "standard_deviation": 0.32, "sites": 6}, "above_valence_edge_by_site_in_hse06_ev": [1.42, 1.35, 1.25, 1.67, 2.2, 1.36], "above_valence_edge_in_r2scan_ev": {"mean": 0.79, "standard_deviation": 0.33, "sites": 6}, "notes_on_hse06": ["At all 6 sites the spin changes on the atoms beside the Gd, and hardly on the Gd itself."]}, {"charges": "0/−2", "above_valence_edge_in_hse06_ev": {"mean": 1.91, "standard_deviation": 0.4, "sites": 6}, "below_conduction_edge_in_hse06_ev": {"mean": 2.97, "standard_deviation": 0.34, "sites": 6}, "above_valence_edge_by_site_in_hse06_ev": [1.75, 1.66, 1.63, 2.38, 2.45, 1.58], "above_valence_edge_in_r2scan_ev": {"mean": 1.08, "standard_deviation": 0.4, "sites": 6}}], "vertical_levels": [{"from_charge": "−1", "to_charge": "0", "above_valence_edge_in_hse06_ev": {"mean": 0.0, "sites": 1}, "below_conduction_edge_in_hse06_ev": {"mean": 4.88, "sites": 1}, "above_valence_edge_by_site_in_hse06_ev": [null, null, null, null, 0.0, null], "notes_on_hse06": ["At 5 of the 6 sites there is no value, as a carrier lay away from the defect, the orbital nearest the gap wasn't the defect's, the changed state wasn't found on it, or a calculation failed. The mean leaves such sites out."]}, {"from_charge": "−1", "to_charge": "−2", "above_valence_edge_in_hse06_ev": {"mean": 3.45, "standard_deviation": 0.38, "sites": 6}, "below_conduction_edge_in_hse06_ev": {"mean": 1.43, "standard_deviation": 0.35, "sites": 6}, "above_valence_edge_by_site_in_hse06_ev": [3.33, 3.21, 3.05, 3.53, 4.14, 3.46]}, {"from_charge": "−2", "to_charge": "−1", "above_valence_edge_in_hse06_ev": {"mean": 0.34, "standard_deviation": 0.28, "sites": 3}, "below_conduction_edge_in_hse06_ev": {"mean": 4.59, "standard_deviation": 0.29, "sites": 3}, "above_valence_edge_by_site_in_hse06_ev": [null, 0.06, null, 0.32, 0.63, null], "notes_on_hse06": ["At 3 of the 6 sites there is no value, as a carrier lay away from the defect, the orbital nearest the gap wasn't the defect's, the changed state wasn't found on it, or a calculation failed. The mean leaves such sites out."]}], "states_in_hse06": [{"charge": "0", "sites_by_where_its_carriers_lie": {"on or beside the defect": 6}, "sites_where_it_is_the_lowest_of_the_charges_tried_somewhere_in_the_gap": 6, "sites_by_unpaired_electrons": {"7": 6}, "sites_by_element_with_most_spin": {"Gd": 6}, "sites_with_a_new_bond_between_anions": {"O–O": 6}, "spin_on_the_added_Gd_where_the_state_has_unpaired_electrons": {"mean": 6.98, "standard_deviation": 0.0, "sites": 6}, "bonds_of_the_added_Gd": {"O": {"mean_number": 7.0, "mean_length_angstrom": 2.38}}, "formation_energy_in_r2scan_ev": {"mean": 2.16, "standard_deviation": 0.76, "sites": 6}}, {"charge": "−1", "sites_by_where_its_carriers_lie": {"on or beside the defect": 6}, "sites_where_it_is_the_lowest_of_the_charges_tried_somewhere_in_the_gap": 0, "sites_by_unpaired_electrons": {"8": 6}, "sites_by_element_with_most_spin": {"Gd": 6}, "spin_on_the_added_Gd_where_the_state_has_unpaired_electrons": {"mean": 6.97, "standard_deviation": 0.01, "sites": 6}, "bonds_of_the_added_Gd": {"O": {"mean_number": 7.0, "mean_length_angstrom": 2.36}}, "formation_energy_in_r2scan_ev": {"mean": 3.51, "standard_deviation": 0.6, "sites": 6}}, {"charge": "−2", "sites_by_where_its_carriers_lie": {"on or beside the defect": 6}, "sites_where_it_is_the_lowest_of_the_charges_tried_somewhere_in_the_gap": 6, "sites_by_unpaired_electrons": {"7": 6}, "sites_by_element_with_most_spin": {"Gd": 6}, "spin_on_the_added_Gd_where_the_state_has_unpaired_electrons": {"mean": 6.97, "standard_deviation": 0.01, "sites": 6}, "bonds_of_the_added_Gd": {"O": {"mean_number": 6.8, "mean_length_angstrom": 2.35}}, "formation_energy_in_r2scan_ev": {"mean": 4.31, "standard_deviation": 0.59, "sites": 6}}], "film": {"cells": 6, "atoms_in_a_cell": {"O": 75, "Ta": 30}, "atoms_of_all_its_cells_by_number_of_bonds_in_r2scan": {"O": {"2": 305, "3": 144, "4": 1}, "Ta": {"4": 2, "5": 50, "6": 109, "7": 18, "8": 1}}, "density_in_r2scan_rvv10_g_per_cm3": 7.66, "static_dielectric_constant_in_r2scan": 22.49, "electronic_dielectric_constant_in_r2scan": 4.44, "gap_in_hse06_ev": 4.88, "gap_in_r2scan_ev": 3.78, "cells_found_to_trap_one_hole_stably_with_nothing_added_in_hse06": "6 of 6", "level_of_that_hole_above_valence_edge_in_hse06_ev": {"mean": 1.01, "standard_deviation": 0.08, "sites": 6}, "cells_found_to_trap_one_electron_stably_with_nothing_added_in_hse06": "6 of 6", "level_of_that_electron_above_valence_edge_in_hse06_ev": {"mean": 4.6, "standard_deviation": 0.14, "sites": 6}}, "run_times": ["a batch of r²SCAN relaxations in our DFT code, 97 runs (105 atoms): 13 to 1,522 s each on 16 vCPUs (AMD EPYC, Intel Xeon).", "a batch of HSE06 relaxations in our DFT code, 42 runs (105 atoms): 47 to 1,248 s each on 16 vCPUs (AMD EPYC).", "a batch of HSE06 single points in our DFT code, 6 runs (105 atoms): 78 to 348 s each on 16 vCPUs (AMD EPYC)."]}